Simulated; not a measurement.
{"formula": "Sc5Sn", "space_group": "Cmmm", "property": "optical response and colour of a metal", "method": {"name": "r²SCAN", "program": "dft", "known_error": "In our tests on 21 metals, its reflectance near 633 nm missed the measured one by 4 percentage points in the median, but by 19 to 28 in copper, TiN and AuAl₂, and in an earlier test by 38 in VN."}, "notes": ["The spectrum is that of independent particles, without local fields or spin–orbit coupling. The free electrons' damping isn't calculated, but taken as 0.1 eV. The transitions between bands are smeared by 0.1 eV, and their lifetimes, which would smooth peaks and dips, are left out.", "A reflectance is a flat surface's at normal incidence, and the colour is that of its mirror reflection in daylight. They and ε are means over polarisations. The film is free-standing and has that mean ε, and the sunlight is AM1.5G. The sphere is far smaller than the wavelength, and a value for a range is a mean over photon energy.", "These are the figures of the magnetic order that is given, and can change much with that order. The plasma energy and colour can be far off if the moments are false.", "The lowest plasmon is taken as the first energy at which ε₁ rises through zero with an ε₂ under 2, or under 5 if that zero is sharp. The strongest peak of energy loss can lie far higher. Over 8 eV ε₁ often grazes zero, so the plasmon can be many eV wide, and another zero could have counted. Its energy hasn't been tested against measurement.", "The remaining notes are on the crystal's structure and ground state.", "r²SCAN can give a metal moments that are too large, or that the real one lacks, and can choose the wrong order."], "caution": "The crystal's structure or ground state is in some doubt; see the notes after the results.", "structure": {"cell": {"a": 4.477, "b": 14.162, "c": 4.481}, "sites": [["Sc", "2a", 0, 0, 0], ["Sc", "4i", 0, 0.3328, 0], ["Sc", "4j", 0, 0.1602, 0.5], ["Sn", "2c", 0.5, 0, 0.5]], "relaxed_in": "r²SCAN", "starting_structure": "a calculated one from the Alexandria database"}, "values": {"unscreened_plasma_energy_of_free_electrons_eV": 2.15, "least_unscreened_plasma_energy_over_polarisations_eV": 1.91, "polarisation_of_plasmon_and_onset": "along c", "lowest_plasmon_eV": 13.53, "interband_onset_eV": null, "reflectance_percent": {"450 nm": 43, "550 nm": 47, "633 nm": 51, "650 nm": 52}, "permittivity_at_633_nm": {"ε1": -1.4, "ε2": 15}, "interband_ε2": {"0.5 eV": 67, "0.75 eV": 48, "1 eV": 31, "1.25 eV": 21, "1.5 eV": 17, "2 eV": 14, "3 eV": 9.7, "5 eV": 7.8}, "plasmonic_quality_−ε1/ε2_at_633_nm": 0.1, "colour_CIELAB": {"L*": 75, "a*": 2, "b*": 5, "C*": 5}, "sunlight_absorbed_by_an_opaque_piece_percent": 46, "daylight_through_a_10_nm_film_percent": 34, "width_of_hyperbolic_range_eV": 0.0, "absorption_of_a_small_sphere_in_water_um2_per_um3": {"400 to 700 nm": 21, "700 to 1350 nm": 6.9}, "mean_interband_ε2_from_800_to_2500_nm": 35}, "ground_state": {"method": "r²SCAN", "program": "dft", "energy_above_hull_meV_per_atom": 39, "magnetic_order": "ferromagnetic", "kind_of_order_is_decided_in_this_method": false}, "notes_on_the_results": {"notes": ["The free electrons' plasma energy is 2.15 eV (2.2 along a, 1.9 along b and 2.4 along c). The plasmon is given for light polarised along c, where the crystal conducts best. That polarisation's ε₁ first rises through zero at 1.16 eV, but with an ε₂ of 18 that is too damped to count as a plasmon. The lowest zero that is sharp, or has little loss, is the plasmon at 13.53 eV.", "For light polarised along c, the ε₂ of the transitions between bands is already over 1 at 0.3 eV, the lowest energy that is looked at, so no onset is given. A clear window, in which it stays under 1 just above the plasmon, is looked for only where the plasmon lies under 5 eV.", "At 633 nm, by axis, ε is −0.41 + 14i along a, −4.3 + 13i along b and 0.34 + 18i along c. Depending on the polarisation, it reflects 48% along a, 54% along b and 51% along c, a contrast of 6 points.", "The absorption of a small sphere of it in water has no strong, clear peak between 0.5 and 5 eV, but rises to 59 μm² per μm³ by 5 eV. The sphere's plasmon needs ε₁ near −3.5 and a small ε₂.", "From 2.99 eV to 4.37 eV, ε₁ is negative for one polarisation and positive for another, and that is the widest of several such stretches. But to count as hyperbolic it has to be larger in size than ε₂ in both, and no such range is 0.05 eV wide. Within that stretch it comes nearest at 3.56 eV, where ε is −0.04 + 9.5i along a, 1.9 + 7.6i along b and −1.3 + 9.0i along c.", "The remaining notes are on the crystal's structure and ground state.", "The magnetic order is undecided, since the lowest states are too close to rank with confidence."]}, "run_times": {"this_property": ["r²SCAN single point with independent-particle optics (6 atoms, 648 k-points, 324-point k-mesh for the optics, 103 bands, k·p interpolation between the k-points, spin-polarised): 2.1 min on 4 vCPUs (AMD EPYC)."]}}